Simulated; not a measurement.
{"formula": "Fe4Rh2Pd2Pt", "space_group": "C2/m", "property": "magnetocrystalline anisotropy and orbital moments", "method": {"name": "r²SCAN with spin–orbit coupling, in the projected form, by second variation, summed by tetrahedra, without the spins' canting", "program": "dft", "known_error": "On 20 ferromagnetic metals in our tests, given their measured structures and orders, it had the measured easy direction for 16 and the anisotropy constant within a factor of two for 10, but another order can reverse its sign. r²SCAN has no unique form for spins that can tilt. On 60 random magnets with small cells, in the DFT code but with smearing, older PAW data and coarser k-meshes, the spin–orbit part in its multicollinear form, which we trust less, differed from the projected form's by a median of 21%, and had the other sign for 6."}, "notes": ["The anisotropy field is 2K/M, the magnetic hardness is √(K/μ₀M²), and the bound on the energy product is for a coercivity as large as that field.", "With so heavy an element, second variation can be a third off a self-consistent result.", "The anisotropy is for 0 K, and includes the dipolar energy. We haven't tested the orbital moments against measurements.", "An element's sites are numbered as they come in the structure.", "The remaining notes are on the crystal's structure and ground state.", "r²SCAN puts the magnetic metals Cr, Fe and Co too low in energy beside many of their compounds, so one that has been made can seem unstable, most of all where that element is among its competing phases.", "The magnetic orders were compared without spin–orbit coupling, which is strong on Rh, and can change which is lowest.", "r²SCAN can give a metal moments that are too large, or that the real one lacks, and can choose the wrong order."], "values": {"anisotropy_constant_MJ_per_m3": 1.77, "anisotropy_energy_meV_per_magnetic_atom": 0.34, "easy_axis": "[0.51 0 1]", "hard_axis": "[−0.54 0 1]", "direction_is_clear_of_the_k_point_error": true, "anisotropy_field_T": 3.0, "magnetic_hardness_parameter": 1.02, "bound_on_the_energy_product_kJ_per_m3": 426, "spin_magnetisation_T": 1.46, "orbital_moments_μB": {"spins along [0.51 0 1]": {"Fe1": 0.061, "Fe2": 0.072, "Rh": 0.066, "Pd": 0.025, "Pt": 0.101}, "spins along b": {"Fe1": 0.063, "Fe2": 0.064, "Rh": 0.062, "Pd": 0.026, "Pt": 0.1}}}, "structure": {"cell": {"a": 11.728, "b": 3.663, "c": 6.085, "beta": 108.59}, "sites": [["Fe", "4i", 0.2271, 0, 0.334], ["Fe", "4i", 0.4466, 0, 0.6697], ["Rh", "4i", 0.1126, 0, 0.6525], ["Pd", "4i", 0.332, 0, 0.9915], ["Pt", "2a", 0, 0, 0]], "relaxed_in": "r²SCAN", "starting_structure": "a calculated one from the Alexandria database"}, "ground_state": {"method": "r²SCAN", "program": "dft", "energy_above_hull_meV_per_atom": 95, "magnetic_order": "ferromagnetic"}, "notes_on_the_results": {"notes": ["Spin–orbit coupling is added to the collinear state by second variation. In r²SCAN the spin moments within atomic spheres are Fe1 3.28, Fe2 3.33, Rh 0.88, Pd 0.35, Pt 0.42 μB. The magnetic atoms are taken to be those of Fe1 and Fe2.", "The easiest direction is [0.51 0 1]. Spins along b cost 0.343 meV per magnetic atom more, and along [−0.54 0 1], the hardest, 0.466. The barrier between the first two is K = 1.77 MJ/m³, to within about 0.06 from the k-points and how they are summed.", "In meV per magnetic atom, the energy along b less that along [0.51 0 1] is made of +0.373 from spin–orbit coupling in second variation with smearing, −0.016 from removing the smearing and −0.014 from the dipolar fields between the atoms (without a sample's shape). Half the change in each element's spin–orbit energy is Fe +0.039, Rh −0.021, Pd +0.011, Pt +0.331. That splits what two elements cause together equally between them, and would add up to the first part if second order were exact.", "Orbital moments are means over a site's atoms, projected on orthogonalised (Löwdin) atomic orbitals, in second variation, and positive where parallel to the atom's spin.", "The dipolar part is summed over the spin density of the run without spin–orbit coupling. It leaves out each atom's field on itself, taking an atom to be all the points that lie nearest to it.", "In its projected form, r²SCAN sees the spin density only along the direction that is being tested, so a tilt of the spins away from that direction has no exchange field. Symmetry lets the spins cant when they lie along some of these directions. The projected form leaves out the energy of that canting, which can exceed the whole anisotropy, and reverse its sign.", "The finest k-mesh has 9,720 points. The directions' energies are summed on it by tetrahedra, which have no smearing but converge more slowly with the k-mesh. The density, the spin and orbital moments and the elements' shares have a Gaussian smearing of 0.1 eV. The PAW data and the cutoff, of 627 eV, are the defaults of the DFT code."]}, "run_times": {"this_property": ["r²SCAN single point (9 atoms, 360 k-points, spin-polarised): 29 s on 8 vCPUs (Intel Xeon).", "NumPy and SciPy, dipolar sum over the spin density: 4 s on 8 vCPUs (Intel Xeon).", "r²SCAN single point with force-theorem magnetic anisotropy, continued from the converged state, 2 runs (9 atoms, 360 k-points, spin-polarised): 5.7 min (2,880-point k-mesh for the non-self-consistent bands) and 15 min (9,720-point k-mesh for the non-self-consistent bands) on 8 vCPUs (Intel Xeon).", "Together these used 2.8 vCPU-hours."]}}